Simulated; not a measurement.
{"formula": "AgInP2O7", "space_group": "P2_1/c", "property": "elastic stiffness", "method": {"name": "r²SCAN, from the stresses under strains of about 1% with the atoms relaxed, at 0 K", "program": "dft", "known_error": "In our tests of r²SCAN on semiconductors and insulators without moments, the bulk modulus was typically 6% from the measured one (167 crystals), and the shear modulus 4%, mostly too high (57)."}, "notes": ["The constants are the independent ones, in Voigt's notation, with x along a and y in the plane of a and b.", "The first three moduli are a polycrystal's, as Hill's means of Reuss's and Voigt's bounds, and they give the sound speeds and the Debye temperature. The hydrostatic bulk modulus is a single crystal's, in the limit of zero pressure. The minimum conductivity is Cahill's estimate of what vibrations alone would carry in the same solid fully disordered, at high temperature, and isn't the crystal's.", "An elastically stable crystal can still have unstable vibrations.", "The remaining notes are on the crystal's structure and ground state.", "r²SCAN puts Cu's and Ag's filled d levels too high, so such a compound's gap is typically 0.8 to 1.5 eV too narrow, and can close."], "values": {"bulk_modulus_GPa": 79.0, "shear_modulus_GPa": 34.0, "young_modulus_GPa": 89.2, "poisson_ratio": 0.31, "elastically_stable": true, "elastic_constants_GPa": {"C11": 160, "C12": 60.8, "C13": 69.1, "C22": 84.3, "C23": 60.4, "C33": 128, "C44": 59.8, "C55": 27.3, "C66": 37.6, "C15": -0.7, "C25": -9.8, "C35": -0.7, "C46": -6.0}, "density_g_per_cm3": 4.62, "hydrostatic_bulk_modulus_GPa": 74.3, "bulk_modulus_bounds_GPa": [74.3, 83.6], "shear_modulus_bounds_GPa": [30.9, 37.1], "universal_anisotropy_index": 1.1, "bulk_over_shear_modulus": 2.32, "young_moduli_along_x_y_z_GPa": [107, 46.1, 78.4], "linear_compressibilities_along_x_y_z_per_TPa": [1.65, 9.22, 2.59], "longitudinal_sound_speed_km_per_s": 5.19, "transverse_sound_speed_km_per_s": 2.71, "mean_sound_speed_km_per_s": 3.03, "debye_temperature_K": 385, "minimum_lattice_thermal_conductivity_W_per_m_K": 1.1}, "measured": ["Measured: density 4.67 g/cm³ (monoclinic, single crystal, calculated from X-ray cell)."], "structure": {"cell": {"a": 7.504, "b": 8.302, "c": 9.859, "beta": 111.93}, "sites": [["Ag", "4e", 0.2021, 0.0293, 0.1895], ["In", "4e", 0.2453, 0.0041, 0.7461], ["P", "4e", 0.1769, 0.7114, 0.9484], ["P", "4e", 0.4216, 0.2476, 0.0376], ["O", "4e", 0.0439, 0.5889, 0.8465], ["O", "4e", 0.1347, 0.6145, 0.3939], ["O", "4e", 0.1941, 0.7032, 0.1065], ["O", "4e", 0.3251, 0.2156, 0.8751], ["O", "4e", 0.309, 0.1334, 0.5877], ["O", "4e", 0.3785, 0.6627, 0.9368], ["O", "4e", 0.471, 0.0936, 0.1305]], "relaxed_in": "r²SCAN", "starting_structure": "a measured one from the Crystallography Open Database"}, "ground_state": {"method": "r²SCAN", "program": "dft", "energy_above_hull_meV_per_atom": 0, "magnetic_order": "none"}, "run_times": {"this_property": ["r²SCAN relaxation in a fixed cell for the elastic constants, 9 runs (44 atoms, 36 k-points): from 11 s (1 step) to 51 s (7 steps) on 16 vCPUs, summing to 6.1 min."]}}